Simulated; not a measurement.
{"formula": "Sc2OsRh", "space_group": "Fm-3m", "property": "Mössbauer parameters", "of": {"nucleus": "189Os"}, "method": {"name": "r²SCAN", "program": "dft", "known_error": "In our tests its isomer shifts missed 5 measured ones by 0.18 mm/s on average, of a range of 5.3."}, "notes": ["The parameters are for atoms at rest. They are calculated with harder PAW data than usual. Velocities are for the γ ray of 36.2 keV.", "The isomer shift is against a source of ¹⁸⁹Ir, from the density at the nucleus by a straight line that is fitted to the measured shifts of 5 sites. So few sites, none of them in an alloy, make the known error itself unsure, and three of them are complex ions, which we calculated in salts of our own choice.", "The values leave out spin–orbit coupling."], "caution": "The crystal's structure or ground state is in some doubt; see the notes after the results.", "structure": {"cell": {"a": 6.408}, "sites": [["Sc", "8c", 0.25, 0.25, 0.25], ["Os", "4a", 0, 0, 0], ["Rh", "4b", 0.5, 0.5, 0.5]], "relaxed_in": "r²SCAN", "starting_structure": "a calculated one from the Materials Project"}, "values": {"sites": {"Os": {"isomer_shift_mm_per_s": -0.96, "quadrupole_coupling_mm_per_s": 0}}}, "ground_state": {"method": "r²SCAN", "program": "dft", "energy_above_hull_meV_per_atom": 22, "magnetic_order": "none"}, "notes_on_the_results": {"notes": ["By Löwdin's projections, Os's d orbitals hold 7.35 electrons. These counts move charge from anions to cations, so they compare only between sites with like neighbours, and to about 0.03 electron.", "The remaining notes are on the crystal's structure and ground state.", "Another structure of this formula, one from Alexandria in space group P4/mmm, lies 13 meV per atom below the crystal."]}, "run_times": {"this_property": ["r²SCAN single point with electric field gradients, 2 runs (4 atoms, 800 eV cutoff): 9 s (18×18×18 k-mesh) and 22 s (25×25×25 k-mesh) on 4 vCPUs (AMD EPYC).", "r²SCAN single point (4 atoms, 15×15×15 k-mesh): 5 s on 4 vCPUs (AMD EPYC).", "Together these used 2.4 vCPU-minutes."]}}